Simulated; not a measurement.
{"formula": "KNO3", "space_group": "R3m", "property": "large polarons", "method": {"name": "r²SCAN, by Fröhlich's model and Feynman's solution of it, from the band masses, the Born charges and the vibrations at Γ", "program": "dft", "known_error": "In our tests on six simple semiconductors and halides, the electrons' coupling lay within 20% of the value that follows from measurements in five (listed by Devreese, arXiv:cond-mat/0004497) and was half of it in CuCl (whose measured phonon we took from memory), and holes, edges of d or f bands and compounds of Pb, Bi or Po weren't tested."}, "notes": ["Masses are in electron masses, at the polar phonons' energy from each band edge, and α is the Fröhlich coupling. The model leaves out short-range forces, which can trap a carrier whatever its α.", "Here k is in the reciprocal vectors of the cell that is given.", "The remaining notes are on the crystal's structure and ground state.", "The gap in r²SCAN is typically 20 to 30% too narrow, by our tests."], "caution": "Some of these results are doubtful; see the notes after them.", "structure": {"cell": {"a": 5.446, "c": 8.827}, "sites": [["K", "3a", 0, 0, 0], ["N", "3a", 0, 0, 0.4362], ["O", "9b", 0.1329, 0.8671, 0.4348]], "relaxed_in": "r²SCAN", "starting_structure": "a measured one from the Crystallography Open Database"}, "values": {"electron_frohlich_coupling": 8.89, "electron_polaron_binding_meV": null, "electron_polaron_mass_m_e": null, "hole_frohlich_coupling": 10.3, "hole_polaron_binding_meV": null, "hole_polaron_mass_m_e": null, "mean_longitudinal_polar_phonon_meV": 35}, "ground_state": {"method": "r²SCAN", "program": "dft", "energy_above_hull_meV_per_atom": 0, "magnetic_order": "none"}, "notes_on_the_results": {"notes": ["ε∞ is 2.17 and ε₀ is 4.36, and 1/ε∞ − 1/ε₀, as a mean over directions, is 0.234. The longitudinal polar modes that screen most lie between 23 and 180 meV. One mean stands for them only roughly.", "Electrons, at the zone-boundary point k = (0, 0, 1.5): the conductivity mass is 2.8, and α uses ⟨√m⟩² = 3.0. Summed over the polar modes, α is 8.89, and with a mean phonon of 34 meV the length √(ħ/2mω) is 6.1 Å. The polaron is bound by 383 meV, and its mass is 230. By direction and band, the masses run from about 2.1 to 7.7 or more, so one mass stands for them only roughly. The polaron's binding and mass count as no value, since so strongly coupled a carrier may well trap itself and hop, which a large polaron's model doesn't describe.", "Holes, at the zone-boundary point k = (0, 0, 1.5): the conductivity mass is 3.7, and α uses ⟨√m⟩² = 4.1. Summed over the polar modes, α is 10.31, and with a mean phonon of 34 meV the length √(ħ/2mω) is 5.3 Å. The polaron is bound by 480 meV, and its mass is 700. By direction and band, the masses run from about 2.7 to 11 or more, so one mass stands for them only roughly. The polaron's binding and mass count as no value, since so strongly coupled a carrier may well trap itself and hop, which a large polaron's model doesn't describe."]}, "run_times": {"this_property": ["r²SCAN DFPT Γ-point phonons, permittivity and Born charges with their ground state (5 atoms, 175 k-points, further k-points of its own for the field's response): 18 s on 4 vCPUs (AMD EPYC).", "r²SCAN single point with band energies, 4 runs (5 atoms, 175 k-points): from 5 s (bands at 4 k-points) to 7 s (bands at 56 k-points) on 4 vCPUs (AMD EPYC), summing to 23 s.", "Together these used 2.7 vCPU-minutes."]}}